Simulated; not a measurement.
{"stack_from_the_bottom_up": "Ti(0001) | Al-terminated CuAl2(110)", "subject": "The electrical resistance and the adhesion of a clean, sharp join of two conductors, as at the floor of a via in a chip's wiring.", "series": ["Sharp joins with Ti(0001) (what changes is the other conductor, and with it the match of the lattices)", "Sharp joins with Al-terminated CuAl2(110) (what changes is the other conductor, and with it the match of the lattices)"], "method": {"structure": "Plane-wave PAW r²SCAN in our DFT code, at 0 K, with a smooth cutoff centred on 450 eV and no spin–orbit coupling. The slab has 30 atoms and 21 Å², with vacuum beyond it and a dipole correction. Its crystals share one plane lattice, at which each bulk was relaxed along the normal. Each lead's outer planes keep that bulk's spacing, and the upper ones move as one block. The rest was relaxed with 36 k-points in the plane and 0.2 eV of Gaussian smearing, with spin. The candidate forms were ranked without spin, and only the lowest few were tried with it.", "search": "The learned potentials PET-MAD-XS and PET-MAD proposed forms, in 360 relaxations and short anneals. Those varied each crystal's translation and twin, and the number of each lead's atoms at its face (by whole formula units), which come from or go to its bulk. 2 of 2 independent searches ended within 0.01 J/m² of PET-MAD's lowest. r²SCAN relaxed 3 forms, and the lowest is given, whose start PET-MAD had put 0.03 J/m² over its own. The potentials' search kept only forms whose leads stayed within 0.8 Å of their sites beneath their outermost atoms. This one went beyond that as r²SCAN relaxed it, so forms of its sort weren't searched, and a lower one may exist. Nor do the quoted tests of the relaxed depth cover such a form. The faces, their terminations and orientation, and the repeat were chosen, and not searched. The interfaces were kept sharp, so mixing and reaction weren't tried.", "resistance": "Landauer transmission at zero bias between two semi-infinite perfect crystals, from plane-wave PAW DFT in our DFT code, in r²SCAN, PBEsol and LDA, all on one structure. The junction's potential comes from a slab of 60 atoms, with about 15 Å or more of each crystal, k-points that span 38 Å or more, a Gaussian smearing of 0.1 eV and no search for lower electronic states. Each crystal's potential comes from a bulk run of its own. The plane waves fade out smoothly around 450 eV in r²SCAN, 360 eV in PBEsol and 450 eV in LDA. The conductance per area, G, is averaged over the electrons' energies at 300 K, with the atoms at rest, and is summed over 244 inequivalent k-points in r²SCAN, on a fixed mesh of 22×22. With G₁ and G₂ the perfect crystals' ballistic conductances, the specific resistance is 1/G − (1/G₁ + 1/G₂)/2, a formula that takes the arriving electrons' directions to be randomised. G is both spins' sum, as if they mixed freely in the crystals. 1 fΩ m² is 10⁻¹⁵ Ω m².", "adhesion": "The work of adhesion parts two materials. A bare lead is left with a perfect, pure face, for which any atoms come from or go to its bulk. The upper CuAl2 was also relaxed bare from its form in the stack, which ended 0.20 J/m² (5.3% of the work) over that face. Each half keeps the stack's plane lattice, and was shaken and relaxed by r²SCAN, with no search for reconstructions. The energies are single points with 80 k-points and 0.15 eV of smearing, extrapolated to none, each with a search for lower electronic states, which tries other magnetic orders in r²SCAN only. PBEsol and RPBE use r²SCAN's structures, scaled evenly to their own mean volume of the two leads."}, "checks_and_errors": {"resistance": "This method missed its lab check. On sharp joins of 27 pairs of elemental metals, the main method differed from the resistances measured in cold, mostly sputtered multilayers by a factor of 1.8 on average, with 16 too high, and several off by over threefold. A magnet counted by a quarter of the sum of its two spins' resistances. Without the 4 pairs that mix most in those samples the mean factor was 1.6. Where two pairs' measurements differ by over 75%, it ordered them rightly 83% of the time. Through a layer of h-BN it was many orders of magnitude under the one measurement, whose transferred sheet may not have been in clean contact. We found no usable measurement for a conducting liner, a residue or a compound's join. As a second code, SIESTA with TBtrans repeated 88 of our smaller junctions in PBEsol, on the same structures and by the same formula. Of those, 53 had a liner or residue, and 81 were drawn at random. It gave no result on 2 more. It hadn't finished 2 more. Our DFT code's whole resistance differed from SIESTA's by a median 1.9%, and by at most 17%.", "adhesion": "Works of adhesion missed our lab check, on 12 similar pairs, nearly all with Cu. Clean cells at 0 K differed from the measurements, most of which were made hot, by 99% of their size on average (10 too high).", "our_tests_of_these_stacks": "In 12 stacks, longer leads with refined k-points moved the resistance by under 4%, but by 9% through graphene. In eight, denser k-points moved the work by under 1%. Relaxing 4 Å more of each lead moved the work by up to 3%, and the resistance by up to 4% in six joins and by 5, 9 and 21% through three crystalline films. In 12 joins drawn at random, a search of twice the effort from another seed found a form over 0.01 J/m² lower once, by 0.02 J/m². Another orientation can change both values far more. ", "limits": "A real join is often rough, mixed or contaminated. A small repeat has no widely spaced misfit dislocations, and fixes the crystals' orientation and strain."}, "layers_in_r²SCAN": {"lower Ti": {"crystal": "hcp", "surface_cells": 3, "principal_strains_in_the_plane_percent": [-1.8, -2.8], "strain_along_the_normal_percent": 1.8}, "upper CuAl2": {"crystal": "θ phase", "surface_cells": 1, "principal_strains_in_the_plane_percent": [3.0, 1.9], "strain_along_the_normal_percent": -2.1, "least_angle_between_its_closest_rows_and_those_of_the_crystal_below_deg": 0}, "atoms_added_to_the_lower_and_the_upper_lead's_perfect_face": [-1, 0]}, "resistance": {"by_method": {"r²SCAN": {"specific_resistance_fOhm_m2": 7.64, "conductance_per_fOhm_m2": 0.112, "perfect_crystal's_ballistic_conductance_per_fOhm_m2": {"lower Ti": 0.685, "upper CuAl2": 0.893}, "percent_of_channels_reflected": {"lower Ti": 83.6, "upper CuAl2": 87.5}, "percent_that_must_reflect_for_want_of_a_channel_at_the_same_wavevector_of_this_cell": {"lower Ti": 55.0, "upper CuAl2": 65.0}, "specific_resistance_by_spin_fOhm_m2": {"up": 19.0, "down": 12.4}, "change_in_the_resistance_on_every_other_k_point_percent": -4.7}, "PBEsol": {"specific_resistance_fOhm_m2": 5.82, "conductance_per_fOhm_m2": 0.1423, "perfect_crystal's_ballistic_conductance_per_fOhm_m2": {"lower Ti": 0.739, "upper CuAl2": 0.938}, "percent_of_channels_reflected": {"lower Ti": 80.8, "upper CuAl2": 84.8}, "percent_that_must_reflect_for_want_of_a_channel_at_the_same_wavevector_of_this_cell": {"lower Ti": 54.0, "upper CuAl2": 64.0}, "specific_resistance_by_spin_fOhm_m2": {"up": 11.7, "down": 11.6}, "program's_estimate_of_the_k_sum's_error_in_the_conductance_percent": 0.9}, "LDA": {"specific_resistance_fOhm_m2": 5.8, "conductance_per_fOhm_m2": 0.1431, "perfect_crystal's_ballistic_conductance_per_fOhm_m2": {"lower Ti": 0.754, "upper CuAl2": 0.95}, "percent_of_channels_reflected": {"lower Ti": 81.0, "upper CuAl2": 84.9}, "percent_that_must_reflect_for_want_of_a_channel_at_the_same_wavevector_of_this_cell": {"lower Ti": 54.0, "upper CuAl2": 63.0}, "specific_resistance_by_spin_fOhm_m2": {"up": 11.6, "down": 11.6}, "program's_estimate_of_the_k_sum's_error_in_the_conductance_percent": 1.0}}, "range_across_methods_as_percent_of_their_mean": 28.6, "what_it_adds_to_a_via_of_10_by_10_nm_in_r²SCAN_ohm": 76.4, "specific_resistance_if_the_join_scattered_every_electron_at_random_from_r²SCAN's_leads_fOhm_m2": 1.29, "spin": "r²SCAN's resistance is with spin, and with moments of up to 0.8 μB at or near the join. Without spin the same structure has 6.2 fΩ m² (19% less). PBEsol and LDA lost those moments, which may be an artefact of r²SCAN, so the value without spin is the one to compare across methods.", "r²SCAN_without_spin": {"specific_resistance_fOhm_m2": 6.2, "conductance_per_fOhm_m2": 0.1336, "perfect_crystal's_ballistic_conductance_per_fOhm_m2": {"lower Ti": 0.685, "upper CuAl2": 0.893}, "percent_of_channels_reflected": {"lower Ti": 80.5, "upper CuAl2": 85.0}, "percent_that_must_reflect_for_want_of_a_channel_at_the_same_wavevector_of_this_cell": {"lower Ti": 55.0, "upper CuAl2": 65.0}, "change_in_the_resistance_on_every_other_k_point_percent": -3.2, "doubts": ["Some of these results are doubtful; see the notes after them."], "notes_on_the_results": {"doubts": ["In r²SCAN: a crystal's potential in the slab strays from its bulk's by over 0.15 eV somewhere, so the slab may be too short."]}}}, "adhesion": {"lower Ti | upper CuAl2": {"work_of_adhesion_J_m2": {"r²SCAN": 3.71, "PBEsol": 3.82, "RPBE": 3.09}, "work_functions_of_the_parted_faces_in_r²SCAN_eV": {"lower half": 4.06, "upper half": 4.39}}}, "other_low_forms": [{"r²SCAN_energy_over_the_given_form_J_m2": 0.272, "PBEsol_single_point_energy_over_the_given_form_J_m2": 0.196, "RPBE_single_point_energy_over_the_given_form_J_m2": 0.18, "atoms_added_to_the_lower_and_the_upper_lead's_perfect_face": [0, 0], "r²SCAN_specific_resistance_fOhm_m2": 7.98, "doubts": ["Some of these results are doubtful; see the notes after them."], "notes": ["It's the lowest relaxed form whose leads are whole, and rebuilt ones that aren't listed may lie under it."], "notes_on_the_results": {"doubts": ["In r²SCAN: a crystal's potential in the slab strays from its bulk's by over 0.15 eV somewhere, so the slab may be too short."]}}], "with_copper_for_comparison": {"Ti(0001) | Cu(111)": {"specific_resistance_fOhm_m2": {"r²SCAN": 4.8, "PBEsol": 4.22, "LAK": 5.12}, "work_of_adhesion_J_m2": {"r²SCAN": 3.36, "PBEsol": 3.66, "RPBE": 2.77}}, "Cu(111) | Al-terminated CuAl2(110)": {"work_of_adhesion_J_m2": {"r²SCAN": 2.43, "PBEsol": 2.59, "RPBE": 1.79}}}, "bonds_and_charges_in_r²SCAN": {"lower Ti | upper CuAl2": {"about": "The upper CuAl2's first layer here also takes in atoms from beneath its outermost ones, and the spacing counts from the mean height of them all.", "their_ranges_of_heights_A": [0.69, 2.03], "pairs_of_the_two_materials": {"Ti-Al": {"shortest_A": 2.68, "within_3.19_A": {"per_nm2": 60.8, "mean_A": 2.86}}, "Ti-Cu": {"shortest_A": 2.82, "within_3.32_A": {"per_nm2": 28.1, "mean_A": 2.98}}}, "atoms_at_the_interface": {"lower Ti": {"Ti": {"atoms": 2, "mean_hirshfeld_moment_muB": 0.59}}, "upper CuAl2": {"Al": {"atoms": 2, "mean_hirshfeld_moment_muB": 0.03}}}}, "the leads' deeper relaxed planes": {"lower Ti": {"Ti": {"atoms": 6, "mean_hirshfeld_moment_muB": -0.04}}, "upper CuAl2": {"Cu": {"atoms": 4, "mean_hirshfeld_moment_muB": 0.01}, "Al": {"atoms": 3, "mean_hirshfeld_moment_muB": 0.01}}}}, "notes": ["The upper CuAl2 is partly rebuilt. In each repeat 1 Al site, 1.4 Å beneath its perfect face, has no such atom within 0.8 Å. The nearest Al to it is 1.75 Å away, and 0.4 Å further out.", "In r²SCAN, PBEsol and LDA: a crystal's potential in the slab strays from its bulk's by over 0.15 eV somewhere, so the slab may be too short.", "In PBEsol and LDA: some or all of the moments that the run started with faded.", "The largest moment between the leads is 0.8 μB in r²SCAN, 0.0 μB in PBEsol and 0.0 μB in LDA.", "r²SCAN found moments of up to 1.5 μB in the stack and 1.4 μB in the lower half, counting the slab's far faces.", "PBEsol found moments of up to 0.8 μB in the stack and 0.8 μB in the lower half, counting the slab's far faces.", "RPBE found moments of up to 1.2 μB in the stack and 1.1 μB in the lower half, counting the slab's far faces."], "structure": {"about": "The relaxed slab. Its first 6 atoms and its next 7 are perfect crystal, which the lower and the upper lead continue.", "cell_A": [[4.98, 0.0, 0.0], [-2.5276, 4.2907, 0.0], [0.0, 0.0, 34.0]], "atoms_A": [["Ti", 2.448, 4.283, 8.861], ["Ti", -0.029, 2.853, 8.861], ["Ti", 2.473, 1.422, 8.861], ["Ti", -1.681, 2.868, 6.5], ["Ti", 0.822, 1.438, 6.5], ["Ti", 3.324, 0.008, 6.5], ["Al", 2.38, 3.419, 22.448], ["Al", 2.344, 0.594, 23.806], ["Al", -0.035, 1.954, 23.806], ["Al", 2.38, 3.419, 25.164], ["Cu", -0.11, 3.419, 25.884], ["Cu", 3.644, 1.274, 25.884], ["Al", 1.154, 1.274, 26.604], ["Ti", 0.834, 1.43, 15.589], ["Ti", 3.343, 0.041, 16.275], ["Ti", 2.311, 4.09, 13.605], ["Ti", -0.139, 3.091, 13.609], ["Ti", 2.731, 1.415, 13.618], ["Ti", -1.674, 2.877, 11.192], ["Ti", 0.83, 1.455, 11.458], ["Ti", 3.326, 0.019, 11.184], ["Al", 3.262, 2.902, 15.872], ["Cu", 0.894, 0.022, 18.034], ["Cu", 2.092, 2.148, 18.032], ["Al", -0.328, 2.12, 17.905], ["Al", -1.702, 2.906, 20.007], ["Al", 3.366, 0.009, 19.293], ["Al", 1.03, 1.346, 20.583], ["Cu", 3.656, 1.234, 21.7], ["Cu", -0.069, 3.431, 21.701]]}, "run_times": ["r²SCAN relaxation of a bulk crystal, in our DFT code (2 atoms): 5 s on 8 vCPUs (AMD EPYC).", "r²SCAN relaxation of a bulk crystal, in our DFT code (6 atoms): 8 s on 16 vCPUs (AMD EPYC).", "r²SCAN relaxation of the bulk crystals on their common plane lattice, in our DFT code (6 atoms): 59 s on 16 vCPUs (Intel Xeon).", "search for the stack's forms with the learned potentials PET-MAD-XS and PET-MAD, 2 runs (31 atoms): 125 to 205 s each on 16 vCPUs (AMD EPYC, Intel Xeon).", "r²SCAN relaxation of the stack, in our DFT code, 5 runs (30 to 31 atoms): 80 to 398 s each on 16 vCPUs (AMD EPYC, Intel Xeon).", "r²SCAN single point of a strained bulk crystal, in our DFT code (2 atoms): 94 s on 16 vCPUs (Intel Xeon).", "r²SCAN single point, in our DFT code, 7 runs (15 to 31 atoms): 73 to 959 s each on 16 vCPUs (AMD EPYC, Intel Xeon).", "r²SCAN relaxation of one of the parted halves, in our DFT code, 4 runs (15 to 16 atoms): 13 to 56 s each on 16 vCPUs (AMD EPYC).", "PBEsol relaxation of a bulk crystal, in our DFT code, 2 runs (2 to 6 atoms): 9 to 15 s each on 16 vCPUs (AMD EPYC).", "PBEsol single point, in our DFT code, 4 runs (15 to 31 atoms): 30 to 159 s each on 16 vCPUs (AMD EPYC, Intel Xeon).", "RPBE relaxation of a bulk crystal, in our DFT code, 2 runs (2 to 6 atoms): 10 to 14 s each on 16 vCPUs (AMD EPYC).", "RPBE single point, in our DFT code, 4 runs (15 to 31 atoms): 34 to 170 s each on 16 vCPUs (AMD EPYC).", "PBEsol single point of a strained bulk crystal, in our DFT code (2 atoms): 21 s on 16 vCPUs (AMD EPYC).", "RPBE single point of a strained bulk crystal, in our DFT code (2 atoms): 21 s on 16 vCPUs (AMD EPYC).", "r²SCAN transmission in our DFT code, 3 runs (60 to 61 atoms): 68 to 168 s each on one H100.", "PBEsol transmission in our DFT code, 2 runs (60 atoms): 45 to 136 s each on one H100.", "LDA transmission in our DFT code, 2 runs (60 atoms): 53 to 134 s each on one H100.", "r²SCAN transmission in our DFT code (60 atoms): 259 s on 16 vCPUs (AMD EPYC)."]}